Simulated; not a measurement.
{"material": "amorphous SiO₂/largely crystalline HfO₂ with an oxide layer of 75% Ti and 25% Ce", "family": "dipole layers between amorphous silica and largely crystalline hafnia", "design": {"dopant": "Ti", "codopant": "Ce", "share": 25}, "added_cations_1e14_per_cm2": {"Ce": 1.81, "Ti": 5.44}, "method": "Learned potentials made this structure. NEP89 quenched the two films, and PET-MAD relaxed them, and then, with every mass set to 25 u, melted the middle of the stack at 5000 K, held it at 3200 K for 4.5 ps, cooled it to 1400 K in 9 ps and then to 100 K, and relaxed it. r²SCAN at 500 eV (PAW, Γ point, dipole correction) then relaxed it for up to 12 steps, towards 0.12 eV/Å. Atoms tagged 0 stayed where the potentials put them, and those tagged 2 moved as one body. The undoped stacks' and crystalline oxides' values were calculated beforehand in the DFT code, with the same PAW files. A threshold shift is the vacuum step of a blank, which is the same stack with a layer of HfO₂, less this stack's.", "check_against_measurements": "This method missed its check: for six elements, differences between mean shifts were 0.32 V off, where 0.25 was allowed and predicting no change gives 0.44. That supports a large change's direction, and not its size. The other quantities are unchecked. No measured shift was compared for Ce. Measured with Ti alone, in other stacks: about +0.25 V for 1 nm of its oxide (Maeng et al., Applied Physics Letters 96, 082905, 2010).", "limits": "There is no silicon channel, gate metal or fixed charge, and the layer was put at the interface by hand. The potentials have no explicit long-range electrostatics. PET-MAD's energies favour large dipoles more than r²SCAN's do, so it probably exaggerates differences between layers. The slab's free faces can set its gap. The melt's height is fixed by an assumed volume for each oxide, which the added thickness mostly repeats.", "note": "This is one small glass. Its step scatters from glass to glass by 0.6 to 1.2 V, depending on the layer, so only the mean of many is a prediction. A state's shares are as the DFT code divides it among the atoms, and another division would give other shares.", "zero_of_the_shifts": "The blank only adds HfO₂ to HfO₂, which should shift nothing, yet its vacuum step lies 0.26 ± 0.05 V from that of the stack with no layer, for an unknown cause. So the zero of these shifts is unsure by about that much, and those from the blank were mostly more negative than the measured ones.", "threshold_shift_of_all_cells_V": {"mean": -0.278, "standard_error": 0.061, "cells": 122, "mean_from_the_stack_with_no_layer": -0.015}, "r2SCAN": {"vacuum_step_hafnia_less_silica_eV": -1.751, "slab_gap_eV": 1.63, "highest_filled_state_shares": {"Si": 0.03, "O": 0.95, "Hf": 0.01, "Ti": 0.0, "Ce": 0.01}, "lowest_empty_state_shares": {"Si": 0.0, "O": 0.05, "Hf": 0.0, "Ti": 0.01, "Ce": 0.94}, "threshold_shift_V": 0.347, "largest_force_left_eV_per_angstrom": 0.893, "dopants": {"Ce": {"effective_coordination_number": 4.56, "oxygen_bond_angstrom": 2.218, "share_of_its_oxygens_on_Si": 0.18, "share_of_its_oxygens_on_Hf": 0.64}, "Ti": {"effective_coordination_number": 4.78, "oxygen_bond_angstrom": 1.917, "share_of_its_oxygens_on_Si": 0.08, "share_of_its_oxygens_on_Hf": 0.85}}, "Si_O_Si_bridges": 45, "oxygens_on_one_Si": 7, "O_O_bonds": 0}, "structure_from_the_learned_potentials": {"cell_angstrom": [10.5, 10.5, 29.0], "elements": "Si O Si O O Si Si O Si O O O O Si O Si O O O O Si O Si O O Si Si Si O O O O Si O O Si O O O Si O O O Si O Si O O O O O O O Si Si O O O O O O O Si Si Si O Si O O Si O O O Hf O O O Hf Hf O Hf O O O O O O O O O O Hf O O O Hf O O O Hf O O O O O Hf O O O Hf O Hf O Hf Hf O Hf O O O O O Hf Hf O Hf Hf O O O Hf O Hf Hf O O Hf O O O Hf O Hf Hf O O Ti Ce Ti O O O O O O O Ti O Ti O Ti O O O O Ti O Ce", "tags": "000011000110111111111010000111101010110101001101010011001110000000001100122111212212122122211111112122112221221221221211122211112212211221222111111111111111111111111111", "positions_angstrom": [[4.75, 7.036, 8.644], [2.42, 5.132, 5.898], [0.911, 1.338, 6.163], [9.968, 1.146, 5.394], [8.515, 0.714, 12.121], [7.276, 5.598, 9.324], [4.015, 5.354, 6.275], [6.361, 6.863, 8.854], [9.177, 10.267, 5.827], [10.419, 8.114, 10.013], [6.073, 0.694, 12.218], [8.077, 5.046, 7.996], [9.402, 4.101, 12.721], [3.115, 10.337, 9.729], [6.273, 4.509, 10.003], [0.442, 8.287, 11.567], [2.396, 3.943, 10.541], [9.862, 7.357, 12.349], [4.407, 0.482, 8.998], [2.14, 9.119, 9.153], [1.414, 4.619, 9.43], [4.184, 5.686, 7.884], [3.576, 8.05, 11.427], [8.884, 2.545, 8.108], [4.571, 6.675, 5.487], [6.017, 2.934, 6.25], [1.333, 4.062, 6.491], [7.36, 1.685, 11.363], [1.981, 7.773, 11.766], [5.018, 5.015, 12.326], [3.702, 9.669, 11.138], [9.097, 10.41, 7.467], [9.79, 3.412, 11.32], [2.568, 8.235, 5.506], [2.334, 1.238, 10.082], [8.727, 3.839, 7.135], [0.306, 9.864, 11.964], [6.825, 1.178, 9.887], [7.56, 3.459, 6.046], [8.323, 7.099, 11.81], [10.188, 4.301, 6.498], [6.724, 3.022, 12.222], [1.618, 2.688, 5.657], [0.97, 7.788, 8.859], [1.459, 6.24, 9.089], [10.012, 0.668, 11.408], [4.386, 8.223, 7.583], [0.242, 2.099, 11.7], [6.209, 0.022, 7.502], [9.817, 0.53, 9.814], [0.701, 8.116, 7.325], [10.209, 9.089, 5.306], [10.47, 4.316, 10.126], [2.913, 2.467, 10.994], [6.171, 10.5, 5.872], [0.667, 1.459, 7.762], [8.264, 6.126, 10.509], [4.559, 2.719, 10.928], [4.031, 7.252, 10.073], [5.818, 1.536, 5.411], [7.659, 10.104, 5.297], [1.819, 3.884, 8.013], [4.148, 8.184, 5.961], [5.887, 1.155, 8.612], [1.2, 8.951, 6.02], [4.926, 4.071, 5.858], [9.696, 1.158, 8.353], [5.078, 9.391, 5.371], [8.495, 2.743, 10.66], [5.622, 3.903, 11.361], [1.77, 10.483, 6.032], [5.759, 2.565, 7.821], [3.447, 6.043, 18.327], [4.281, 2.575, 23.279], [0.281, 9.579, 21.691], [3.357, 8.004, 16.619], [9.071, 5.954, 18.015], [5.47, 9.426, 19.572], [6.947, 7.825, 22.176], [4.616, 10.24, 14.135], [4.284, 6.074, 23.278], [3.138, 0.826, 23.701], [6.443, 3.142, 17.8], [5.58, 7.824, 23.649], [6.575, 4.565, 14.793], [0.283, 6.077, 21.69], [5.532, 9.578, 21.692], [8.844, 7.756, 16.176], [0.328, 4.325, 23.646], [8.057, 2.575, 21.887], [8.06, 6.075, 21.886], [5.24, 6.122, 19.556], [1.496, 4.352, 19.979], [8.321, 10.175, 17.607], [1.281, 2.593, 18.114], [7.834, 7.877, 17.873], [1.474, 0.787, 20.055], [3.746, 9.903, 18.624], [8.388, 4.325, 23.698], [10.171, 6.313, 16.248], [5.529, 2.576, 21.692], [3.139, 7.826, 23.7], [1.288, 7.771, 20.104], [9.361, 7.979, 19.368], [0.278, 2.574, 21.688], [9.533, 2.574, 23.275], [3.137, 4.326, 23.703], [4.308, 5.637, 15.253], [5.579, 4.324, 23.648], [9.536, 9.574, 23.279], [6.292, 0.804, 19.922], [9.532, 6.074, 23.276], [0.331, 0.826, 23.648], [8.287, 3.676, 14.348], [1.696, 4.325, 22.175], [2.809, 9.576, 21.888], [4.692, 9.646, 16.169], [5.532, 6.075, 21.691], [1.172, 9.601, 18.075], [6.727, 7.836, 20.019], [5.902, 8.168, 14.898], [8.39, 0.827, 23.703], [4.283, 9.576, 23.277], [6.946, 0.825, 22.177], [2.842, 1.862, 12.504], [10.4, 9.793, 19.648], [5.594, 6.192, 13.815], [8.818, 2.818, 18.127], [2.806, 2.576, 21.89], [2.81, 6.074, 21.889], [5.519, 2.654, 19.566], [5.579, 0.827, 23.65], [1.696, 0.825, 22.174], [2.62, 8.041, 18.569], [6.799, 4.301, 20.054], [8.058, 9.576, 21.895], [1.698, 7.825, 22.174], [9.451, 4.552, 19.855], [8.389, 7.822, 23.702], [0.33, 7.827, 23.647], [6.945, 4.325, 22.174], [9.38, 4.689, 15.561], [2.356, 0.831, 18.021], [10.385, 2.655, 19.575], [4.808, 2.487, 14.248], [9.397, 0.927, 19.841], [10.407, 6.332, 19.522], [4.979, 3.316, 16.056], [4.461, 1.202, 13.067], [5.954, 0.782, 16.604], [5.992, 8.787, 17.69], [7.624, 8.544, 11.518], [1.464, 6.322, 15.342], [7.446, 6.604, 13.09], [0.965, 6.521, 17.95], [4.624, 7.698, 12.609], [2.77, 4.012, 18.675], [4.268, 4.302, 19.842], [7.999, 4.452, 18.561], [3.822, 2.286, 18.527], [2.944, 6.102, 16.304], [3.193, 0.499, 16.285], [6.625, 6.012, 18.081], [4.155, 7.828, 19.919], [8.14, 1.972, 15.41], [7.692, 1.27, 17.074], [2.96, 4.179, 16.806], [6.554, 9.242, 13.202]]}, "structure_after_r2SCAN": {"cell_angstrom": [10.5, 10.5, 29.0], "elements": "Si O Si O O Si Si O Si O O O O Si O Si O O O O Si O Si O O Si Si Si O O O O Si O O Si O O O Si O O O Si O Si O O O O O O O Si Si O O O O O O O Si Si Si O Si O O Si O O O Hf O O O Hf Hf O Hf O O O O O O O O O O Hf O O O Hf O O O Hf O O O O O Hf O O O Hf O Hf O Hf Hf O Hf O O O O O Hf Hf O Hf Hf O O O Hf O Hf Hf O O Hf O O O Hf O Hf Hf O O Ti Ce Ti O O O O O O O Ti O Ti O Ti O O O O Ti O Ce", "tags": "000011000110111111111010000111101010110101001101010011001110000000001100122111212212122122211111112122112221221221221211122211112212211221222111111111111111111111111111", "positions_angstrom": [[4.75, 7.036, 8.644], [2.42, 5.132, 5.898], [0.911, 1.338, 6.163], [9.968, 1.146, 5.394], [8.496, 0.729, 12.111], [7.286, 5.608, 9.303], [4.015, 5.354, 6.275], [6.361, 6.863, 8.854], [9.177, 10.267, 5.827], [10.43, 8.113, 10.028], [6.112, 0.788, 12.196], [8.077, 5.046, 7.996], [9.444, 4.146, 12.702], [3.064, 10.404, 9.656], [6.287, 4.501, 9.95], [0.433, 8.279, 11.584], [2.445, 4.018, 10.508], [9.87, 7.309, 12.368], [4.396, 0.511, 8.972], [2.109, 9.161, 9.113], [1.423, 4.643, 9.408], [4.184, 5.686, 7.884], [3.566, 8.188, 11.376], [8.884, 2.545, 8.108], [4.571, 6.675, 5.487], [6.017, 2.934, 6.25], [1.333, 4.062, 6.491], [7.362, 1.75, 11.348], [1.991, 7.823, 11.758], [4.924, 5.132, 12.147], [3.595, 9.808, 11.104], [9.097, 10.41, 7.467], [9.815, 3.421, 11.323], [2.568, 8.235, 5.506], [2.305, 1.336, 9.95], [8.727, 3.839, 7.135], [0.249, 9.849, 11.994], [6.833, 1.203, 9.88], [7.56, 3.459, 6.046], [8.335, 6.964, 11.845], [10.188, 4.301, 6.498], [6.718, 3.135, 12.202], [1.618, 2.688, 5.657], [0.97, 7.788, 8.859], [1.469, 6.254, 9.081], [10.002, 0.672, 11.411], [4.386, 8.223, 7.583], [0.234, 2.094, 11.706], [6.209, 0.022, 7.502], [9.814, 0.531, 9.818], [0.701, 8.116, 7.325], [10.209, 9.089, 5.306], [10.5, 4.297, 10.112], [2.886, 2.516, 10.907], [6.171, 10.5, 5.872], [0.667, 1.459, 7.762], [8.313, 6.17, 10.432], [4.553, 2.717, 10.951], [4.023, 7.342, 10.053], [5.818, 1.536, 5.411], [7.659, 10.104, 5.297], [1.819, 3.884, 8.013], [4.148, 8.184, 5.961], [5.887, 1.155, 8.612], [1.2, 8.951, 6.02], [4.926, 4.071, 5.858], [9.696, 1.158, 8.353], [5.078, 9.391, 5.371], [8.506, 2.774, 10.67], [5.6, 3.968, 11.311], [1.77, 10.483, 6.032], [5.759, 2.565, 7.821], [2.836, 7.051, 17.815], [3.516, 3.633, 22.815], [-0.484, 10.636, 21.226], [2.834, 9.002, 16.161], [8.431, 6.893, 17.431], [4.848, 10.444, 19.127], [6.182, 8.883, 21.712], [4.631, 10.497, 14.17], [3.518, 7.131, 22.814], [2.373, 1.883, 23.236], [5.532, 4.418, 17.412], [4.815, 8.881, 23.184], [6.174, 4.799, 14.771], [-0.482, 7.135, 21.226], [4.766, 10.635, 21.228], [8.528, 8.759, 15.635], [-0.437, 5.382, 23.181], [7.292, 3.633, 21.423], [7.294, 7.133, 21.421], [4.564, 7.151, 19.109], [0.711, 5.471, 19.488], [7.93, 10.866, 17.423], [0.521, 3.616, 17.669], [7.314, 8.787, 17.296], [0.752, 1.793, 19.572], [3.106, 10.929, 18.114], [7.622, 5.383, 23.234], [9.73, 7.174, 15.767], [4.763, 3.634, 21.228], [2.374, 8.884, 23.236], [0.595, 8.843, 19.622], [8.664, 8.837, 18.95], [-0.487, 3.632, 21.224], [8.768, 3.632, 22.811], [2.372, 5.384, 23.239], [3.893, 6.209, 14.791], [4.814, 5.382, 23.184], [8.77, 10.632, 22.814], [5.628, 1.854, 19.5], [8.767, 7.132, 22.811], [-0.434, 1.884, 23.183], [8.076, 4.221, 14.121], [0.931, 5.383, 21.71], [2.044, 10.634, 21.424], [4.022, 10.706, 16.023], [4.766, 7.132, 21.227], [0.515, 10.619, 17.569], [6.005, 8.858, 19.6], [6.183, 8.043, 14.672], [7.624, 1.885, 23.239], [3.518, 10.633, 22.813], [6.181, 1.883, 21.713], [2.767, 1.889, 12.398], [9.641, 10.731, 19.09], [5.513, 6.406, 13.602], [7.966, 3.796, 17.726], [2.041, 3.634, 21.426], [2.045, 7.132, 21.424], [4.782, 3.703, 19.142], [4.814, 1.885, 23.186], [0.93, 1.882, 21.709], [1.931, 9.008, 18.071], [6.054, 5.387, 19.62], [7.293, 10.633, 21.43], [0.933, 8.883, 21.71], [8.672, 5.579, 19.376], [7.624, 8.88, 23.238], [-0.435, 8.884, 23.182], [6.18, 5.383, 21.71], [9.089, 5.414, 15.263], [1.618, 1.894, 17.643], [9.62, 3.701, 19.119], [4.716, 2.716, 13.988], [8.698, 1.94, 19.292], [9.729, 7.254, 19.072], [4.305, 3.837, 15.673], [4.446, 1.37, 12.905], [5.511, 1.816, 16.538], [5.438, 9.778, 17.223], [7.554, 8.393, 11.847], [1.075, 7.21, 14.951], [7.526, 6.084, 12.959], [0.32, 7.508, 17.528], [4.639, 7.936, 12.533], [2.072, 5.056, 18.248], [3.519, 5.361, 19.439], [7.195, 5.518, 18.066], [3.051, 3.278, 18.24], [2.606, 6.974, 15.8], [2.752, 1.82, 15.927], [6.003, 7.073, 17.668], [3.47, 8.864, 19.401], [7.946, 2.488, 15.297], [7.316, 2.068, 16.9], [2.334, 5.12, 16.417], [6.787, 9.549, 13.442]]}, "run_times": ["melt and quench of 2 cells with the learned potential PET-MAD, 64 runs (168 atoms): 2,931 to 5,860 s each on 4 vCPUs (AMD EPYC).", "r²SCAN relaxation, 128 runs (168 atoms): 215 to 11,271 s each on 16 vCPUs (AMD EPYC, Intel Xeon).", "HSE06 single point, 4 runs (168 atoms): 455 to 694 s each on 16 vCPUs (AMD EPYC)."]}